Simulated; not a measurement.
{"formula": "Co3Te2Se2", "space_group": "C2/m", "property": "plasma frequency and Fermi velocity", "method": {"name": "r²SCAN", "program": "The DFT code and BoltzTraP2 26.3.1", "known_error": "In our tests on 28 metals, its plasma frequencies missed the measured ones by 13% in the median and were mostly too high, most of all in the magnets Fe and FeSn, at 1.7 and 2.6 times the measured."}, "notes": ["BoltzTraP2 interpolated the bands from 224 irreducible k-points. The sums over the Fermi surface are at 300 K, without spin–orbit coupling. The plasma frequency is Drude's, unscreened. All electrons are taken to have one mean free path λ, which isn't calculated. Correlations that make electrons heavier are left out.", "These are the figures of the magnetic order that is given, and can change much with that order.", "The remaining notes are on the crystal's structure and ground state.", "Without a U, r²SCAN can turn an insulating sulfide or selenide with moments into a metal, as r²SCAN did GaV₄S₈ in our tests, though most such metals had no gap in HSE06 either.", "r²SCAN can give a metal moments that are too large, or that the real one lacks, and can choose the wrong order."], "values": {"plasma_frequency_eV": 2.12, "rms_fermi_velocity_1e5_m_per_s": 3.13, "resistivity_times_mean_free_path_1e-16_ohm_m2": 35.6, "lowest_plasma_frequency_eV": 1.24, "highest_plasma_frequency_eV": 2.85, "resistivity_times_mean_free_path_along_best_axis_1e-16_ohm_m2": 20.4, "resistivity_times_mean_free_path_along_worst_axis_1e-16_ohm_m2": 95.3}, "structure": {"cell": {"a": 12.206, "b": 3.792, "c": 6.382, "beta": 117.79}, "sites": [["Co", "2a", 0, 0, 0], ["Co", "4i", 0.2543, 0, 0.2308], ["Te", "4i", 0.3704, 0, 0.6928], ["Se", "4i", 0.1378, 0, 0.8155]], "relaxed_in": "r²SCAN", "starting_structure": "a calculated one from the Alexandria database"}, "ground_state": {"method": "r²SCAN", "program": "dft", "energy_above_hull_meV_per_atom": 68, "magnetic_order": "antiferromagnetic"}, "notes_on_the_results": {"notes": ["The plasma frequency is 2.85 eV along b, 1.94 at 18° from the normal to the bc plane and 1.24 at 18° from c, with a root mean square of 2.12. On their own k-mesh, these sums have 0.33 states per eV and atom at the Fermi level.", "The resistivity times λ is 20.4 × 10⁻¹⁶ Ω m² along b, 40.3 at 18° from the normal to the bc plane and 95.3 at 18° from c, with a harmonic mean of 35.6."]}, "run_times": {"this_property": ["r²SCAN single point with band energies, 3 runs (14 atoms, 384 k-points, spin-polarised): from 39 s (bands at 91 k-points) to 79 s (bands at 320 k-points) on 16 vCPUs (AMD EPYC), summing to 3.1 min.", "BoltzTraP2, band interpolation and Boltzmann transport, 2 runs (14 atoms, 14 bands): 4 s (91 irreducible k-points) and 5 s (224 irreducible k-points) on 4 vCPUs (AMD EPYC).", "Together these used 51 vCPU-minutes."]}}